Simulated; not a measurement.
{"formula": "Ca2GeS4", "space_group": "Pnma", "property": "electronic permittivity and Born charges", "method": {"name": "HSE06 perturbation theory, with the ions held, on the structure from r²SCAN+rVV10", "program": "dft", "known_error": "In our tests of HSE06 on 19 crystals without moments, the electronic permittivity was typically 2% from the measured one, and at worst 35% too low."}, "notes": ["Those differ slightly, which adds to the error of any difference between the runs, and can by itself fail a check.", "The indices and the reflectance, at normal incidence, hold well below the gap and above the vibrations, and the polarisability is by Clausius and Mossotti's relation. A single permittivity is a mean over directions, and the single index and the reflectance follow from the mean electronic permittivity. The principal indices are listed lowest first, and the birefringence is their spread.", "Tensors have x along a and y in the plane of a and b, and a Born tensor is that of the atom at its site's listed position, with a row for each direction of the field. An element's sites are numbered in the structure's order.", "The structure's stability wasn't tested in HSE06.", "The remaining notes are on the crystal's structure and ground state.", "The gap in r²SCAN+rVV10 is typically 20 to 30% too narrow, by our tests."], "caution": "Some of these results are doubtful; see the notes after them.", "structure": {"cell": {"a": 13.603, "b": 8.171, "c": 6.305}, "sites": [["Ca", "4a", 0, 0, 0], ["Ca", "4c", 0.2268, 0.25, 0.4825], ["Ge", "4c", 0.4069, 0.25, 0.9074], ["S", "4c", 0.0582, 0.25, 0.7296], ["S", "4c", 0.4076, 0.25, 0.2554], ["S", "8d", 0.169, 0.5368, 0.2601]], "relaxed_in": "r²SCAN+rVV10", "starting_structure": "a calculated one from the Materials Project"}, "values": {"electronic_permittivity": 4.17, "refractive_index": 2.04, "principal_refractive_indices": [2.01, 2.01, 2.104], "birefringence": 0.095, "reflectance_below_the_gap": 0.117, "electronic_polarisability_Å3_per_formula_unit": 21.5, "electronic_permittivity_tensor": [[4.04, 0, 0], [0, 4.04, 0], [0, 0, 4.43]], "born_charges_e": [{"site": "Ca1", "mean": 2.24, "tensor": [[1.79, -0.67, 0.21], [-0.52, 2.32, -0.4], [-0.07, 0.05, 2.62]]}, {"site": "Ca2", "mean": 2.47, "tensor": [[2.8, 0, 0.11], [0, 2.46, 0], [-0.15, 0, 2.17]]}, {"site": "Ge", "mean": 2.66, "tensor": [[2.34, 0, 0.01], [0, 2.48, 0], [0, 0, 3.17]]}, {"site": "S1", "mean": -1.83, "tensor": [[-2.28, 0, -0.08], [0, -1.45, 0], [0.04, 0, -1.76]]}, {"site": "S2", "mean": -1.88, "tensor": [[-1.43, 0, -0.05], [0, -1.39, 0], [-0.04, 0, -2.82]]}, {"site": "S3", "mean": -1.84, "tensor": [[-1.61, 0.27, 0.05], [0.31, -2.21, -0.01], [0, 0.03, -1.68]]}]}, "ground_state": {"method": "r²SCAN+rVV10", "program": "dft", "energy_above_hull_meV_per_atom": 0, "magnetic_order": "none"}, "notes_on_the_results": {"notes": ["The field's k-mesh was a little too coarse. So HSE06's response is corrected by two thirds of the change that r²SCAN shows from that mesh to a converged one, since HSE06's electronic permittivity changed by about that share in our tests. Uncorrected, the mean electronic permittivity is 4.13.", "The remaining notes are on the crystal's structure and ground state.", "Learned potentials relaxed some other structures of this formula and put them higher, and DFT didn't calculate them, so one may still be lower."]}, "run_times": {"this_property": ["HSE06 single point (28 atoms, 8 k-points): 36 s on 16 vCPUs (AMD EPYC).", "HSE06 DFPT permittivity and Born charges with their ground state (28 atoms, 8 k-points): 26 min on 32 vCPUs (AMD EPYC).", "r²SCAN DFPT permittivity and Born charges with their ground state (28 atoms, 8 k-points): 2.3 min on 16 vCPUs (AMD EPYC).", "r²SCAN DFPT permittivity and Born charges with their ground state (28 atoms, 24 k-points, further k-points of its own for the field's response): 41 s on 16 vCPUs (AMD EPYC).", "Together these used 15 vCPU-hours."]}}